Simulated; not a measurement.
{"reaction": "LaCp2(nPr) → LaCp2 + nPr", "what": "Loss of nPr from bis(cyclopentadienyl)(propyl)lanthanum as a radical, in the gas", "ligands": {"Cp": "cyclopentadienyl", "nPr": "propyl"}, "about": "Each species is calculated as one uncharged molecule in vacuum, in its lowest form found, whatever its form in a real solid, liquid or vapour. Molecules are chosen to fill series, and some have never been made.", "series": ["Loss of nPr from MCp2(nPr) as a radical, in the gas", "Loss of X from LaCp2X as a radical, in the gas", "Loss of nPr from La(nPr)Z2 as a radical, in the gas"], "method": {"program": "The DFT code, in Gaussian basis sets, with all electrons and scalar relativity (X2C).", "structures": "Shapes, conformers and spins were searched with the learned potential OrbMol-v2. The lowest few of each spin were then relaxed in PBE0-D3(BJ), which also gave the harmonic vibrations. That used x2c-TZVPPall on C and H, and the energies' basis on other atoms.", "energies": "Single points on those structures, each with a search for lower electronic states, in x2c-TZVPPall (quadruple zeta from K on) with added diffuse functions, and with no counterpoise correction. Open shells are unrestricted, and so is a singlet where that lowers it. Each species has the spin that is lowest in ωB97M-V, which is the main method. ωB97M(2) is a double hybrid. Its second-order term can fail badly for a partly filled d shell, above all in the first row.", "CCSD(T)": "On restricted Hartree–Fock orbitals, in x2c-TZVPPall, plus MP2's change on going to x2c-QZVPPall with added diffuse functions. Hf to Hg instead have cc-pwCVTZ-PP and cc-pwCVQZ-PP, with core potentials. The valence is correlated, with any shells just under it, and the rest is frozen. It isn't extrapolated to a complete basis.", "thermal_terms": "An ideal gas at 1 bar, of rigid rotors with PBE0-D3(BJ)'s unscaled harmonic vibrations. The entropy of modes under about 100 cm⁻¹ is damped by Grimme's formula. Only one conformer counts, so entropies and free energies of floppy molecules are rough. All the methods share these terms, and the spin–orbit shift.", "charges_and_bond_orders": "Intrinsic charges and spin populations come from the DFT code's own form of intrinsic atomic orbitals, and bond orders are Wiberg–Mayer indices in similar orbitals.", "spin_orbit_coupling": "Its shift is that of self-consistent two-component PBE0, in a triple-zeta basis with spin–orbit core potentials on heavy atoms. A light degenerate radical has its first-order lowering instead, and a free F, Cl or Br atom has its hydride's shift plus that lowering (an atom's from the DFT code's built-in PBE atom)."}, "check_against_measurements": "This reaction counts as unchecked, as the check had too few cases like it. On 30 measured transition metals' bond enthalpies (nearly all to F, Cl or methyl, and none of them to Zr or Hf), ωB97M-V is off by a mean of 18 kJ/mol (4.8%), and passes the marks that were set beforehand.", "check_of_the_search": "Of 139 random reactions that were searched again, with 2.5 times the effort and other random starts, 0 of 263 species and 2 of 32 saddles came out over 4 kJ/mol lower. The largest fall in a barrier was 41 kJ/mol (13%). The reaction enthalpies moved by a mean of 0.1 kJ/mol (0.04%). That leaves out 1 whose repeat hadn't ended.", "doubts": ["Some of these results are doubtful; see the notes after them."], "products_less_reactants": {"enthalpy_at_298_K_kJ_per_mol": {"ωB97M-V": 270.8, "PBE0-D3(BJ)": 247.6, "r²SCAN-D4": 236.1, "ωB97M(2)": 261.8, "CCSD(T)": 268.5}, "its_parts_kJ_per_mol": {"ωB97M-V electronic energy": 277.3, "spin–orbit shift": -0.2, "PBE0-D3(BJ) zero-point energy": -7.3, "heating to 298 K": 0.9}, "ωB97M-V_Gibbs_energy_at_1_bar_kJ_per_mol": {"298 K": 212, "500 K": 170, "700 K": 129}, "D3(BJ)_dispersion's_part_of_PBE0's_value_kJ_per_mol": 18.4}, "the_broken_bond_in_PBE0-D3(BJ)": {"ligand": "nPr", "distances_Å": {"La–C": 2.491}, "bond_order": 0.75, "relaxed_force_constant_N_per_m": 115, "ligand's_intrinsic_charge_e": -0.33, "ligand's_Bader_charge_e": -0.58, "electronic_energy_to_part_the_unrelaxed_fragments_kJ_per_mol": 294, "their_relaxation_afterwards_kJ_per_mol": {"the rest": -6, "the ligand": -35}}, "ceilings_on_the_rate": {"method": "A rough ceiling, as no path was searched: the equilibrium constant, times the rate at which the two products would rejoin if every collision of hard spheres 5 Å across did so, and at most kT/h. A barrier to rejoining, a change of spin or the need to line up makes the real rate lower, perhaps by powers of ten. It's the forward rate alone, in the high-pressure limit, so a small molecule at a reactor's pressure can be far slower, and a surface far faster. The rates aren't checked against measurements, and an error of 10 kJ/mol changes one 8-fold at 300 °C. The methods share their entropies, whose error can be tenfold too, and isn't in the spread.", "200 °C": {"log10_of_the_rate_per_s": {"ωB97M-V": -9.6, "PBE0-D3(BJ)": -7.1, "r²SCAN-D4": -5.8, "ωB97M(2)": -8.6, "CCSD(T)": -9.4}, "spread_across_methods_in_powers_of_ten": 3.8, "in_ωB97M-V": {"set_by": "the products' parting", "ΔH_kJ_per_mol": 269, "log10_of_the_prefactor_of_exp(−ΔH/RT)_per_s": 20.1}}, "300 °C": {"log10_of_the_rate_per_s": {"ωB97M-V": -4.4, "PBE0-D3(BJ)": -2.3, "r²SCAN-D4": -1.2, "ωB97M(2)": -3.6, "CCSD(T)": -4.2}, "spread_across_methods_in_powers_of_ten": 3.2, "in_ωB97M-V": {"set_by": "the products' parting", "ΔH_kJ_per_mol": 268, "log10_of_the_prefactor_of_exp(−ΔH/RT)_per_s": 20.0}}, "400 °C": {"log10_of_the_rate_per_s": {"ωB97M-V": -0.7, "PBE0-D3(BJ)": 1.1, "r²SCAN-D4": 2.0, "ωB97M(2)": 0.0, "CCSD(T)": -0.5}, "spread_across_methods_in_powers_of_ten": 2.7, "in_ωB97M-V": {"set_by": "the products' parting", "ΔH_kJ_per_mol": 267, "log10_of_the_prefactor_of_exp(−ΔH/RT)_per_s": 20.0}}}, "species": [{"species": "LaCp2(nPr)", "name": "bis(cyclopentadienyl)(propyl)lanthanum", "formula": "C13H17La", "spin": "singlet", "starts_relaxed": {"by the learned potential": 32, "by DFT, until clearly higher": 3}, "in_PBE0-D3(BJ)": {"bonds_to_the_centre": [{"ligand": "Cp", "count": 2, "binds": "by 5 of its 5 possible donor atoms", "distances_Å": {"La–C": [2.81, 2.812, 2.813, 2.814, 2.819]}, "sum_of_those_bonds'_orders": 1.04, "ligand's_intrinsic_charge_e": -0.4}, {"ligand": "nPr", "count": 1, "distances_Å": {"La–C": 2.491}, "bond_order": 0.75, "relaxed_force_constant_N_per_m": 115, "ligand's_intrinsic_charge_e": -0.33}], "angles_degrees": {"C–La–Cp": [110], "Cp–La–Cp": [140]}, "centre's_charge_e": {"intrinsic": 1.13, "Bader": 1.86}, "dipole_moment_D": 0.31, "highest_filled_level_eV": -5.47, "orbital_gap_eV": 4.31, "zero_point_energy_kJ_per_mol": 675.5, "entropy_at_298_K_J_per_mol_K": 532, "strongest_harmonic_infrared_bands_[cm⁻¹,km/mol]": [[260, 44], [783, 383], [788, 46], [1038, 69], [2511, 217]], "atoms_Å": "La 0.000 0.000 0.000; C -1.019 -2.616 -0.195; C 0.371 -2.789 -0.024; C 0.703 -2.405 1.290; C -0.480 -1.988 1.931; C -1.544 -2.118 1.014; H -1.584 -2.845 -1.087; H 1.057 -3.181 -0.763; H 1.688 -2.438 1.732; H -0.562 -1.650 2.954; H -2.585 -1.900 1.211; C -1.287 2.469 -0.383; C -0.183 2.514 -1.257; C -0.410 1.582 -2.289; C -1.657 0.965 -2.057; C -2.199 1.512 -0.877; H -1.423 3.079 0.498; H 0.679 3.157 -1.159; H 0.243 1.395 -3.130; H -2.126 0.220 -2.685; H -3.156 1.262 -0.442; C 1.720 0.811 3.523; C 1.301 1.374 2.174; C 2.100 0.900 0.993; H 2.715 1.173 3.785; H 1.030 1.092 4.323; H 1.766 -0.280 3.486; H 0.191 1.106 2.090; H 1.249 2.465 2.218; H 2.838 0.144 1.270; H 2.590 1.709 0.452"}}, {"species": "LaCp2", "name": "bis(cyclopentadienyl)lanthanum", "formula": "C10H10La", "spin": "doublet", "⟨S²⟩_in_ωB97M-V": 0.751, "starts_relaxed": {"by the learned potential": 32, "by DFT, until clearly higher": 2}, "in_PBE0-D3(BJ)": {"bonds_to_the_centre": [{"ligand": "Cp", "count": 1, "binds": "by 5 of its 5 possible donor atoms", "distances_Å": {"La–C": [2.745, 2.759, 2.76, 2.773, 2.783]}, "sum_of_those_bonds'_orders": 1.26, "ligand's_intrinsic_charge_e": -0.35}, {"ligand": "Cp", "count": 1, "binds": "by 5 of its 5 possible donor atoms", "distances_Å": {"La–C": [2.728, 2.752, 2.758, 2.793, 2.802]}, "sum_of_those_bonds'_orders": 1.25, "ligand's_intrinsic_charge_e": -0.35}], "angles_degrees": {"Cp–La–Cp": [129]}, "centre's_charge_e": {"intrinsic": 0.71, "Bader": 1.33}, "centre's_intrinsic_spin_population": 0.95, "dipole_moment_D": 2.79, "highest_filled_level_eV": -3.16, "orbital_gap_eV": 1.9, "zero_point_energy_kJ_per_mol": 436.6, "entropy_at_298_K_J_per_mol_K": 441, "strongest_harmonic_infrared_bands_[cm⁻¹,km/mol]": [[261, 32], [764, 126], [778, 149], [796, 33], [1033, 91]], "atoms_Å": "La 0.000 0.000 0.000; C 1.328 -2.401 0.289; C 1.629 -1.962 -1.016; C 0.455 -2.049 -1.793; C -0.576 -2.543 -0.972; C -0.040 -2.754 0.316; H 2.026 -2.481 1.109; H 2.596 -1.629 -1.365; H 0.362 -1.790 -2.837; H -1.592 -2.738 -1.283; H -0.574 -3.156 1.167; C 0.038 2.046 -1.839; C -0.129 2.722 -0.611; C 1.061 2.590 0.130; C 1.968 1.827 -0.629; C 1.338 1.495 -1.848; H -0.683 1.994 -2.641; H -1.011 3.268 -0.305; H 1.253 3.006 1.110; H 2.974 1.563 -0.339; H 1.782 0.935 -2.658"}}, {"species": "nPr", "name": "propyl radical", "formula": "C3H7", "smiles": "[CH2]CC", "spin": "doublet", "⟨S²⟩_in_ωB97M-V": 0.753}], "notes_on_the_results": {"doubts": ["CCSD(T) is unsure for LaCp2, whose T1 diagnostic is 0.070."]}, "run_times": ["search over shapes, conformers and spins, with the learned potential OrbMol-v2, 3 runs (10 to 31 atoms): 22 to 257 s each on 4 vCPUs (AMD EPYC).", "PBE0-D3(BJ) relaxations and vibrations, in the DFT code, 2 runs (21 to 31 atoms): 525 to 855 s each on 16 vCPUs (AMD EPYC).", "single points in four functionals, with PBE0's charges and bond orders, in the DFT code, 2 runs (21 to 31 atoms): 286 to 377 s each on 16 vCPUs (AMD EPYC).", "PBE0-D3(BJ) relaxations and vibrations, in the DFT code (10 atoms): 15 s on 4 vCPUs (AMD EPYC).", "single points in four functionals, with PBE0's charges and bond orders, in the DFT code (10 atoms): 35 s on 4 vCPUs (AMD EPYC).", "PBE0 single points without and with spin–orbit coupling, in the DFT code (31 atoms): 45 s on 16 vCPUs (AMD EPYC).", "CCSD(T) in a triple-zeta basis, and MP2 in a quadruple-zeta one, in the DFT code (31 atoms): 108 s on one H200.", "PBE0 single points without and with spin–orbit coupling, in the DFT code (21 atoms): 123 s on 8 vCPUs (AMD EPYC).", "CCSD(T) in a triple-zeta basis, and MP2 in a quadruple-zeta one, in the DFT code (21 atoms): 235 s on one H100.", "PBE0 single points without and with spin–orbit coupling, in the DFT code (10 atoms): 13 s on 4 vCPUs (AMD EPYC).", "CCSD(T) in a triple-zeta basis, and MP2 in a quadruple-zeta one, in the DFT code (10 atoms): 22 s on 8 vCPUs (AMD EPYC).", "PBE0-D3(BJ) single points of the two unrelaxed fragments, in the DFT code (21 atoms): 76 s on 8 vCPUs (AMD EPYC)."]}